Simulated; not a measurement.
{"formula": "Na2Cr2USe6", "space_group": "C2/m", "property": "orbital make-up of the electronic states", "method": {"name": "r²SCAN, with Löwdin's projections of the states", "program": "our DFT code", "known_error": "In our tests on 61 crystals, our DFT code and VASP agreed within 0.05 eV on a centre and 1 point on a share nine times in ten, but another choice of orbitals often changes a share by 10 to 60% of itself, and typically moves a centre by 0.1 eV, or by 0.3 for an early metal's d and 0.7 for a metal's p."}, "notes": ["Our DFT code projects the states on free atoms' orbitals, made orthogonal by Löwdin's method, and our own script averages over energy, so counts and shares are approximate.", "A shell's centre is the mean energy of the middle 80% of its filled states, over all its element's atoms, and its marks are the means around their 10% and 90% points. Its count includes its share of the bonds, so a formally empty shell has one too.", "In reality the 5f states of U are much changed by spin–orbit coupling and by correlation, which are left out, so their figures are only a rough guide.", "The shares of the highest filled and the lowest empty state are means over any states that are degenerate with them. Those within 0.3 eV can differ, since a flatter band nearby can outweigh that state.", "The rest of the states lies in shells that aren't named, such as most elements' outer s, or in no orbital, as between the atoms. Most metals' empty p shells aren't projected on, so their neighbours' counts and shares take in part of that weight.", "The d shell of U is wide enough to take in part of the neighbours' states, so its weight in the filled states can be too high.", "These states are calculated without spin–orbit coupling, which would split Se 4p, and could mix or swap the make-up of the band edges.", "The remaining notes are on the crystal's structure and ground state.", "A partly filled 5f shell has several states in r²SCAN, and a calculation can end in one that is up to 0.1 eV per atom above the lowest, with another gap and another ranking of the magnetic orders.", "The ground state's moments on uranium are the spins alone, without the orbital moments that spin–orbit coupling brings. The real moments on uranium, and their order, may be quite different, or they may vanish.", "r²SCAN puts the filled 5f levels of uranium too high and the empty ones too low, so the real gap may be much wider than r²SCAN's.", "The ground state's two gaps alone don't show whether spin–orbit coupling has inverted the bands.", "r²SCAN can choose the wrong magnetic order, or give one to a crystal that really has none."], "caution": "The crystal's structure or ground state is in some doubt; see the notes after the results.", "values": {"filled_shells": {"Cr 3d": {"electrons_per_atom": 4.7, "centre_eV": -2.47, "lower_mark_eV": -4.5, "upper_mark_eV": -1.3}, "U 6d": {"electrons_per_atom": 2.4, "centre_eV": null, "lower_mark_eV": null, "upper_mark_eV": -1.9}, "U 5f": {"electrons_per_atom": 2.9, "centre_eV": -0.7, "lower_mark_eV": -2.4, "upper_mark_eV": -0.1}, "Se 4p": {"electrons_per_atom": 4.6, "centre_eV": -2.84, "lower_mark_eV": -4.4, "upper_mark_eV": -1.4}}, "shares_within_0.3_eV_of_the_valence_band_top_percent": {"U 5f": 83, "Se 4p": 10, "Cr 3d": 5, "the rest": 1}, "shares_within_0.3_eV_of_the_conduction_band_bottom_percent": {"U 5f": 43, "Cr 3d": 31, "Se 4p": 18, "U 6d": 2, "the rest": 6}, "shares_of_the_highest_filled_state_percent": {"U 5f": 78, "Se 4p": 19, "Cr 3d": 1, "the rest": 1}, "shares_of_the_lowest_empty_state_percent": {"U 5f": 43, "Cr 3d": 37, "Se 4p": 11, "U 6d": 2, "the rest": 7}, "other_spins_edge_below_the_valence_band_top_eV": 0.79, "other_spins_edge_above_the_conduction_band_bottom_eV": 1.14, "top_and_bottom_have_opposite_spins": false}, "structure": {"cell": {"a": 6.533, "b": 11.612, "c": 7.347, "beta": 106.9}, "sites": [["Na", "4g", 0, 0.1605, 0], ["Cr", "4h", 0, 0.3332, 0.5], ["U", "2c", 0, 0, 0.5], ["Se", "4i", 0.293, 0, 0.2869], ["Se", "8j", 0.2456, 0.1816, 0.7105]], "relaxed_in": "r²SCAN", "starting_structure": "a calculated one from the Alexandria database"}, "ground_state": {"method": "r²SCAN", "program": "our DFT code", "energy_above_hull_meV_per_atom": 8, "magnetic_order": "ferromagnetic", "kind_of_order_is_decided_in_this_method": false}, "notes_on_the_results": {"notes": ["Part of U 6d lies far down, among the s bands, which pull its lower mark down to −13.0 eV, and can pull its centre too, which comes out at −4.76 eV, so neither is given as a value.", "Energies are from the valence-band top, and states are counted down to −12 eV, or −17 for Cr 3d, U 6d and Se 4p. A shell may have gaps between its marks, so its centre is a mean and needn't be a level. Weight in a distant band can pull a mark far out, and the centre too.", "The remaining notes are on the crystal's structure and ground state.", "The magnetic order is undecided, since the lowest states are too close to rank with confidence."]}, "run_times": {"this_property": ["Our DFT code, r²SCAN single point with density of states (11 atoms, 144 k-points, 800-point k-mesh for the density of states, spin-polarised): 3.2 min on 16 vCPUs (Intel Xeon)."]}}